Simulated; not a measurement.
{"formula": "TiV2", "space_group": "I4/mmm", "property": "optical response and colour of a metal", "method": {"name": "r²SCAN", "program": "dft", "known_error": "In our tests on 21 metals, its reflectance near 633 nm missed the measured one by 4 percentage points in the median, but by 19 to 28 in copper, TiN and AuAl₂, and in an earlier test by 38 in VN."}, "notes": ["The spectrum is that of independent particles, without local fields or spin–orbit coupling. The free electrons' damping isn't calculated, but taken as 0.1 eV. The transitions between bands are smeared by 0.1 eV, and their lifetimes, which would smooth peaks and dips, are left out.", "A reflectance is a flat surface's at normal incidence, and the colour is that of its mirror reflection in daylight. They and ε are means over polarisations. The film is free-standing and has that mean ε, and the sunlight is AM1.5G. The sphere is far smaller than the wavelength, and a value for a range is a mean over photon energy. The dip is the lowest clear local minimum from 390 to 750 nm, and its place is only rough.", "These are the figures of the magnetic order that is given, and can change much with that order. The plasma energy and colour can be far off if the moments are false. Its magnetic order, with its orbitals, has less symmetry than the structure, and so adds to any difference between polarisations. Domains, or warmth, would average that part out.", "The lowest plasmon is taken as the first energy at which ε₁ rises through zero with an ε₂ under 2, or under 5 if that zero is sharp. The strongest peak of energy loss can lie far higher. Over 8 eV ε₁ often grazes zero, so the plasmon can be many eV wide, and another zero could have counted. Its energy hasn't been tested against measurement.", "The remaining notes are on the crystal's structure and ground state.", "r²SCAN can give a metal moments that are too large, or that the real one lacks, and can choose the wrong order.", "r²SCAN's large moments on V made several metals' volumes over 5% too large in our tests."], "caution": "The crystal's structure or ground state is in some doubt; see the notes after the results.", "values": {"unscreened_plasma_energy_of_free_electrons_eV": 3.81, "polarisation_of_plasmon_and_onset": "across c", "lowest_plasmon_eV": 9.33, "interband_onset_eV": null, "reflectance_percent": {"450 nm": 48, "550 nm": 51, "633 nm": 50, "650 nm": 50}, "permittivity_at_633_nm": {"ε1": 4.7, "ε2": 19}, "dip_in_reflectance": {"wavelength_nm": 430, "reflectance_percent": 47}, "interband_ε2": {"0.5 eV": 61, "0.75 eV": 45, "1 eV": 35, "1.25 eV": 27, "1.5 eV": 22, "2 eV": 20, "3 eV": 17, "5 eV": 8.4}, "colour_CIELAB": {"L*": 77, "a*": -2, "b*": 3, "C*": 4}, "sunlight_absorbed_by_an_opaque_piece_percent": 43, "daylight_through_a_10_nm_film_percent": 22, "width_of_hyperbolic_range_eV": null, "absorption_of_a_small_sphere_in_water_um2_per_um3": {"400 to 700 nm": 12, "700 to 1350 nm": 5.6}, "mean_interband_ε2_from_800_to_2500_nm": 37}, "structure": {"cell": {"a": 3.118, "c": 9.501}, "sites": [["Ti", "2a", 0, 0, 0], ["V", "4e", 0, 0, 0.3306]], "relaxed_in": "r²SCAN", "starting_structure": "a calculated one from the Alexandria database"}, "ground_state": {"method": "r²SCAN", "program": "dft", "energy_above_hull_meV_per_atom": 0, "magnetic_order": "antiferromagnetic"}, "notes_on_the_results": {"notes": ["The free electrons' plasma energy is 3.81 eV (4.0 across c and 3.3 along c). The plasmon is given for light polarised across c, where the crystal conducts best. That polarisation's ε₁ first rises through zero at 1.41 eV, but with an ε₂ of 23 that is too damped to count as a plasmon. The lowest zero that is sharp, or has little loss, is the plasmon at 9.33 eV.", "Up to 8 eV, the mean ε₂ of the transitions between bands has local peaks of 20 at 3.4 eV and 4.4 at 7.0 eV. For light polarised across c, the ε₂ of the transitions between bands is already over 1 at 0.3 eV, the lowest energy that is looked at, so no onset is given. A clear window, in which it stays under 1 just above the plasmon, is looked for only where the plasmon lies under 5 eV.", "At 633 nm, depending on the polarisation, the reflectance runs from 46 to 53%, a contrast of 7 points.", "The absorption of a small sphere of it in water has no strong, clear peak between 0.5 and 5 eV, but rises to 45 μm² per μm³ by 5 eV. The sphere's plasmon needs ε₁ near −3.5 and a small ε₂.", "From 0.95 eV to 1.71 eV, ε₁ is negative for one polarisation and positive for another, and that is the widest of several such stretches. But to count as hyperbolic it has to be larger in size than ε₂ in both, and no such range is 0.05 eV wide. Within that stretch it comes nearest at 1.48 eV, where ε is 1.2 + 23i across c and 0.71 + 21i along c.", "The order of its spins splits polarisations that the structure makes alike, so its contrast between polarisations and any hyperbolic range may owe something to that order, and aren't given as values.", "The remaining notes are on the crystal's structure and ground state.", "In its magnetic order, a distortion strains the crystal by up to 1.7%, which is averaged out in the structure that is given."]}, "run_times": {"this_property": ["r²SCAN single point with independent-particle optics (6 atoms, 972 k-points, 99 bands, k·p interpolation between the k-points, spin-polarised): 3.9 min on 4 vCPUs (AMD EPYC)."]}}